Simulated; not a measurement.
{"formula": "KRhP", "space_group": "P4/nmm", "property": "electric field gradients and quadrupole couplings", "method": {"name": "r²SCAN+rVV10", "program": "our DFT code", "known_error": "In our tests on 74 crystals, 83 quadrupole couplings of various elements lay typically 10% from the measured ones, and within 25% four times in five, though small ones can be far off."}, "notes": ["The gradients are for atoms at rest. Vzz is the tensor's principal value of largest size. A coupling is the size of eQVzz/h, for the isotope's tabulated quadrupole moment Q (Stone, IAEA, INDC(NDS)-0833, 2021)."], "caution": "Some of these results are doubtful; see the notes after them.", "structure": {"origin_choice": 2, "cell": {"a": 3.906, "c": 10.423}, "sites": [["K", "2c", 0.25, 0.25, 0.294], ["Rh", "2a", 0.75, 0.25, 0], ["P", "2c", 0.25, 0.25, 0.8773]], "relaxed_in": "r²SCAN+rVV10", "starting_structure": "a calculated one, made by putting other elements into a structure from the Materials Project or the Crystallography Open Database and relaxing it with the learned potential PET-OMat"}, "values": {"sites": {"K": {"Vzz_1e21_V_per_m2": -1.35, "asymmetry": 0.0, "Vzz_axis": "along c", "isotope": "39K", "quadrupole_coupling_size_MHz": 1.97, "highest_NQR_line_MHz": 0.986}, "Rh": {"Vzz_1e21_V_per_m2": 0.97, "asymmetry": 0.0}, "P": {"Vzz_1e21_V_per_m2": -3.13, "asymmetry": 0.0}}}, "ground_state": {"method": "r²SCAN+rVV10", "program": "our DFT code", "energy_above_hull_meV_per_atom": 0, "magnetic_order": "none"}, "repeats": [{"of": "a calculation of field gradients", "report": ["Electric field gradients at K, by VASP in r²SCAN+rVV10, for the crystal at rest. Vzz is the tensor's principal value of largest size, in 10²¹ V/m², and η its asymmetry. C_Q is the size of eQVzz/h, for ³⁹K, which has spin 3/2 and Q = +60.3 mb. Every atom is held where it was in our DFT code's calculation of the field gradients.", "K: Vzz = −1.33 along c and η = 0, so ³⁹K has C_Q = 1.94 MHz and its NQR line at 0.970 MHz.", "Vzz at other sites: Rh +2.24, P −3.14.", "In our tests in r²SCAN, gradients of over 10²¹ V/m² differed between the two codes by 2.5% in the median, and by 14% or more at one site in ten.", "The number of sites follows from the structure, which the repeat holds, so it isn't checked."]}], "notes_on_the_results": {"notes": ["At Rh and P, a coarser mesh of k-points may change the gradient by up to a quarter, or by 0.04 × 10²¹ V/m² where it is small."]}, "run_times": {"this_property": ["Our DFT code, r²SCAN+rVV10 single point with electric field gradients (6 atoms, 2,420 k-points): 11 s on 16 vCPUs (Intel Xeon).", "Our DFT code, r²SCAN+rVV10 single point with electric field gradients (6 atoms, 1,152 k-points): 9 s on 4 vCPUs (AMD EPYC).", "Together these used 3.5 vCPU-minutes."]}}